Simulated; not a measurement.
{"formula": "ZnNiAs2O7", "space_group": "P2_1/c", "property": "altermagnetism and spin splitting", "method": {"name": "r²SCAN+U (U = 2.4 eV on Ni)", "program": "dft", "known_error": "Its classing of a given order agreed with a second analysis for all 137 antiferromagnets in our tests, so it is as sure as the calculated order and structure."}, "notes": ["The remaining notes are on the crystal's structure and ground state.", "In our tests on oxides of divalent Mn or Ni, the gap in r²SCAN with a U was mostly too narrow, by up to 1.8 eV.", "r²SCAN+U can choose the wrong magnetic order, or give one to a crystal that really has none."], "structure": {"cell": {"a": 7.173, "b": 8.508, "c": 9.54, "beta": 113.97}, "sites": [["Zn", "4e", 0.2337, 0.0666, 0.1135], ["Ni", "4e", 0.3089, 0.0647, 0.6773], ["As", "4e", 0.0509, 0.7367, 0.735], ["As", "4e", 0.4753, 0.7253, 0.0368], ["O", "4e", 0.022, 0.595, 0.6054], ["O", "4e", 0.1123, 0.5907, 0.1881], ["O", "4e", 0.1505, 0.2451, 0.7172], ["O", "4e", 0.2372, 0.6652, 0.9062], ["O", "4e", 0.3687, 0.2397, 0.5551], ["O", "4e", 0.4547, 0.6014, 0.6143], ["O", "4e", 0.4781, 0.0742, 0.3409]], "relaxed_in": "r²SCAN+U (U = 2.4 eV on Ni)", "starting_structure": "a calculated one from the Materials Project"}, "values": {"is_altermagnet": false, "largest_spin_moment_within_a_sphere_μB": 1.69, "best_other_order_less_best_altermagnet_meV_per_magnetic_atom": -0.5}, "ground_state": {"method": "r²SCAN+U", "program": "dft", "energy_above_hull_meV_per_atom": 21, "magnetic_order": "antiferromagnetic"}, "notes_on_the_results": {"notes": ["In the calculated order, spins are opposed in all of the Ni–Ni pairs at 4.48 Å and in all at 4.94 Å. The real crystal's pattern can be another.", "It isn't an altermagnet, since an inversion takes one spin's atoms to the other's, which makes the two spins' bands the same at every k-point. Of the orders that were searched, the best altermagnet lies 0.5 meV per Ni higher. That compares the best order of each sort on the structure and k-points of the search's rougher runs, and so leaves out what each gains by relaxing."]}}